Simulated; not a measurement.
{"formula": "BaSrPtGe", "space_group": "R3m", "property": "one free layer's structure and bands, and the energy to peel it off the crystal", "method": {"name": "r²SCAN+rVV10", "program": "dft", "known_error": "In our tests its exfoliation energies lay within the wide scatter of measurements for three crystals and 35% under the one measurement for a fourth, and of gapless layers only graphene has been compared, whose work function it put 0.3 eV too low."}, "notes": ["The layer is polar, so its work functions are for its lower face and then its upper one, by the heights in its structure.", "The layer's values leave out spin–orbit coupling.", "The layer was relaxed with about 14 Å of vacuum between its images, keeping its symmetry, and wasn't tested for distortions or unstable vibrations. Its cell is converged to about 0.3% by its stress, with any steps made between relaxations in fixed cells.", "The space group and the ground state are the bulk crystal's, as are the sizes of the errors in the later notes, though their warnings about the method hold for the layer too."], "caution": "Some of these results are doubtful; see the notes after them.", "values": {"exfoliation_energy_meV_per_Å2": 33.8, "exfoliation_energy_meV_per_atom": 143, "layer_band_gap_eV": 0.0, "layer_work_function_eV": [2.73, 2.7], "layer_step_in_vacuum_level_eV": 0.03, "layer_magnetic_order": "none", "layer_thickness_between_outermost_nuclei_Å": 3.88, "layer_strain_when_freed_percent": 1.4, "layer_spacing_in_the_crystal_Å": 8.41, "shortest_contact_between_layers_Å": 5.03}, "structure": {"free_layer": {"layer_group_in_its_standard_setting": "p3m1", "cell": {"a": 4.485, "b": 4.485, "gamma": 120.0}, "columns": ["element", "x", "y", "height_Å"], "atoms": [["Ba", 0.0, 0.0, -1.938], ["Sr", 0.0, 0.0, 1.938], ["Pt", 0.6667, 0.3333, 0.101], ["Ge", 0.3333, 0.6667, 0.104]], "relaxed_in": "r²SCAN+rVV10"}, "bulk_crystal": {"cell": {"a": 4.424, "c": 25.242}, "sites": [["Ba", "3a", 0, 0, 0], ["Sr", "3a", 0, 0, 0.1616], ["Pt", "3a", 0, 0, 0.7507], ["Ge", "3a", 0, 0, 0.4182]], "relaxed_in": "r²SCAN+rVV10", "starting_structure": "a calculated one from the Alexandria database"}}, "ground_state": {"method": "r²SCAN+rVV10", "program": "dft", "energy_above_hull_meV_per_atom": 101, "magnetic_order": "none"}, "notes_on_the_results": {"notes": ["Those differ slightly, which adds to the error of any difference between the runs, and can by itself fail a check.", "The layer's bands touch or nearly do, so in this method any gap is under 0.05 eV.", "The shortest contact between the crystal's layers is Ba–Sr, which may be partly a chemical bond, unlike those in the van der Waals crystals of our tests."]}, "run_times": {"this_property": ["r²SCAN+rVV10 single point, 3 runs (4 atoms, 1,352 k-points): 46 to 53 s each on 4 vCPUs (AMD EPYC), summing to 2.5 min.", "r²SCAN+rVV10 single point (4 atoms, 1,352 k-points): 29 s on 16 vCPUs (AMD EPYC).", "r²SCAN+rVV10 single point, 4 runs (4 atoms, 169 k-points, cell with vacuum): from 27 s to 3.0 min (spin-polarised) on 4 vCPUs (AMD EPYC), summing to 6.5 min.", "r²SCAN+rVV10 relaxation in a fixed cell, 3 runs (4 atoms, 169 k-points, cell with vacuum): from 70 s (3 steps) to 95 s (4 steps) on 4 vCPUs (AMD EPYC), summing to 4.1 min.", "r²SCAN+rVV10 single point with band energies, 2 runs (4 atoms, 169 k-points, cell with vacuum): 15 s (bands at 113 k-points) and 35 s (bands at 313 k-points) on 16 vCPUs (AMD EPYC).", "r²SCAN+rVV10 single point with band energies, 2 runs (4 atoms, 169 k-points, cell with vacuum): 28 s (bands at 21 k-points) and 32 s (bands at 24 k-points) on 4 vCPUs (AMD EPYC).", "Together these used 77 vCPU-minutes."]}}